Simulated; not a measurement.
{"formula": "CsAgNiF5", "space_group": "Imma", "property": "orbital make-up of the electronic states", "method": {"name": "r²SCAN+U (U = 2.4 eV on Ni), with Löwdin's projections of the states", "program": "our DFT code", "known_error": "In our tests on eleven compounds of Cr to Ni, VASP's U, which acts on other orbitals than our DFT code's, gave the d states 1 to 9 points more of the valence edge, in one made the lowest empty state another band's, and moved the d states' centre up by up to 0.4 eV and the anion's p down by up to 0.6 in the five where those were compared, while another choice of orbitals often changes a share by 10 to 60% of itself."}, "notes": ["Our DFT code projects the states on free atoms' orbitals, made orthogonal by Löwdin's method, and our own script averages over energy, so counts and shares are approximate.", "A shell's centre is the mean energy of the middle 80% of its filled states, over all its element's atoms, and its marks are the means around their 10% and 90% points. Its count includes its share of the bonds, so a formally empty shell has one too.", "What a shell has below the lowest energy that is counted, as in the 2s bands of N, O and F, is left out, so its count can be short.", "Energies are from the valence-band top, and states are counted down to −12 eV, or −17 for Cs 5p. A shell may have gaps between its marks, so its centre is a mean and needn't be a level. Weight in a distant band can pull a mark far out, and the centre too.", "The U lowers the filled states of the shell that it acts on and raises the empty ones, so these figures depend on its size.", "The shares of the highest filled and the lowest empty state are means over any states that are degenerate with them. Those within 0.3 eV can differ, since a flatter band nearby can outweigh that state.", "The rest of the states lies in shells that aren't named, such as most elements' outer s, or in no orbital, as between the atoms. Most metals' empty p shells aren't projected on, so their neighbours' counts and shares take in part of that weight.", "The empty d shell of Cs isn't projected on, so the other atoms' shares take in part of that weight.", "These states are calculated without spin–orbit coupling, which would split Cs 5p.", "The remaining notes are on the crystal's structure and ground state.", "r²SCAN+U can choose the wrong magnetic order, or give one to a crystal that really has none."], "caution": "The crystal's structure or ground state is in some doubt; see the notes after the results.", "values": {"filled_shells": {"Cs 5p": {"electrons_per_atom": 6.0, "centre_eV": -5.77, "lower_mark_eV": -6.1, "upper_mark_eV": -4.2}, "Ag 4d": {"electrons_per_atom": 9.3, "centre_eV": -3.08, "lower_mark_eV": -5.3, "upper_mark_eV": -1.2}, "Ni 3d": {"electrons_per_atom": 8.1, "centre_eV": -1.93, "lower_mark_eV": -4.8, "upper_mark_eV": -0.5}, "F 2p": {"electrons_per_atom": 5.7, "centre_eV": -3.13, "lower_mark_eV": -5.3, "upper_mark_eV": -1.2}}, "shares_within_0.3_eV_of_the_valence_band_top_percent": {"F 2p": 46, "Ag 4d": 28, "Ni 3d": 23, "the rest": 2}, "shares_within_0.3_eV_of_the_conduction_band_bottom_percent": {"Ag 4d": 54, "F 2p": 40, "Ni 3d": 3, "the rest": 3}, "shares_of_the_highest_filled_state_percent": {"F 2p": 40, "Ni 3d": 30, "Ag 4d": 27, "the rest": 3}, "shares_of_the_lowest_empty_state_percent": {"Ag 4d": 61, "F 2p": 36, "the rest": 3}, "other_spins_edge_below_the_valence_band_top_eV": 0.11, "other_spins_edge_above_the_conduction_band_bottom_eV": 3.21, "top_and_bottom_have_opposite_spins": true}, "structure": {"cell": {"a": 6.364, "b": 7.657, "c": 10.99}, "sites": [["Cs", "4e", 0, 0.25, 0.6133], ["Ag", "4c", 0.25, 0.25, 0.25], ["Ni", "4a", 0, 0, 0], ["F", "4e", 0, 0.25, 0.9389], ["F", "16j", 0.2261, 0.0597, 0.1177]], "relaxed_in": "r²SCAN+U (U = 2.4 eV on Ni)", "starting_structure": "a calculated one from the Open Quantum Materials Database"}, "ground_state": {"method": "r²SCAN+U", "program": "our DFT code", "energy_above_hull_meV_per_atom": 34, "magnetic_order": "ferrimagnetic"}, "notes_on_the_results": {"notes": ["The highest energy at which Cs 5p holds most of the states is −5.67 eV, with no empty range between that and the next filled states.", "The remaining notes are on the crystal's structure and ground state.", "The crystal has moments on Ag, which has no U, and in our tests on such compounds the gap in r²SCAN+U was typically a third of HSE06's."]}, "run_times": {"this_property": ["Our DFT code, r²SCAN+U single point with density of states (16 atoms, 6×6×6 k-mesh, 12×12×12 k-mesh for the density of states, spin-polarised): 2.6 min on 16 vCPUs (Intel Xeon)."]}}